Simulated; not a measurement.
{"material": "amorphous SiO₂/largely crystalline HfO₂ with an oxide layer of Al, at 3.6×10¹⁴ cations/cm²", "family": "thinner and thicker dipole layers between amorphous silica and largely crystalline hafnia", "design": {"dopant": "Al", "codopant": null, "share": 50, "cations": 4}, "added_cations_1e14_per_cm2": {"Al": 3.63}, "method": "Learned potentials made this structure. NEP89 quenched the two films, and PET-MAD relaxed them, and then, with every mass set to 25 u, melted the middle of the stack at 5000 K, held it at 3200 K for 4.5 ps, cooled it to 1400 K in 9 ps and then to 100 K, and relaxed it. r²SCAN at 500 eV (PAW, Γ point, dipole correction) then relaxed it for up to 12 steps, towards 0.12 eV/Å. Atoms tagged 0 stayed where the potentials put them, and those tagged 2 moved as one body. The undoped stacks' and crystalline oxides' values were calculated beforehand in the DFT code, with the same PAW files. A threshold shift is the vacuum step of a blank, which is the same stack with a layer of HfO₂, less this stack's. The blank's layer has as many cations as this one. What HSE06 adds to the blank is taken from a blank with eight. No cell was tested for whether bonds still join the silica to the hafnia.", "check_against_measurements": "At this dose the method failed its check. With La, Al and Y, mean shifts from the blank were 0.165 V off, where predicting no shift gives 0.166, though the three came out in the measured order. From the stack with no layer, which wasn't the check's zero, they were 0.05 V off. The measured values were interpolated or scaled from other doses, and the other elements and quantities are unchecked at this one. Measured with Al alone, in other stacks: +40 mV for each 10¹⁴/cm² (Suarez-Segovia et al., IEEE Electron Device Letters), and +0.12 V for 0.56 nm of its oxide (Zheng et al., IEEE Transactions on Electron Devices, 2022).", "limits": "There is no silicon channel, gate metal or fixed charge, and the layer was put at the interface by hand. The potentials have no explicit long-range electrostatics. PET-MAD's energies favour large dipoles more than r²SCAN's do, so it probably exaggerates differences between layers. The slab's free faces can set its gap. The melt's height is fixed by an assumed volume for each oxide, which the added thickness mostly repeats.", "note": "This is one small glass. Its step scatters from glass to glass by 0.6 to 1.2 V, depending on the layer, so only the mean of many is a prediction. A state's shares are as the DFT code divides it among the atoms, and another division would give other shares.", "zero_of_the_shifts": "The blank only adds HfO₂ to HfO₂, which should shift nothing, yet its vacuum step lies 0.21 ± 0.05 V from that of the stack with no layer, for an unknown cause. So the zero of these shifts is unsure by about that much, and those from the blank were mostly more negative than the measured ones.", "threshold_shift_of_all_cells_V": {"mean": 0.254, "standard_error": 0.081, "cells": 128, "mean_from_the_stack_with_no_layer": 0.468}, "r2SCAN": {"vacuum_step_hafnia_less_silica_eV": -2.418, "slab_gap_eV": 4.12, "highest_filled_state_shares": {"Si": 0.03, "O": 0.95, "Hf": 0.01, "Al": 0.02}, "lowest_empty_state_shares": {"Si": 0.0, "O": 0.39, "Hf": 0.61, "Al": 0.0}, "threshold_shift_V": 1.186, "largest_force_left_eV_per_angstrom": 0.11, "dopants": {"Al": {"effective_coordination_number": 4.11, "oxygen_bond_angstrom": 1.796, "share_of_its_oxygens_on_Si": 0.47, "share_of_its_oxygens_on_Hf": 0.65}}, "Si_O_Si_bridges": 41, "oxygens_on_one_Si": 14, "O_O_bonds": 0}, "structure_from_the_learned_potentials": {"cell_angstrom": [10.5, 10.5, 28.0], "elements": "Si Si O O Si O Si O Si Si O O O O O O Si O O Si O O Si O O O O O Si O O O O Si O O Si Si O O Si O Si Si O O Si Si O O O O O O Si O O O O O O O Si O O Si O Si Si O O Si O O O Hf Hf O Hf Hf O Hf Hf O O O O O O Hf O O O O O O O O O Hf Hf O O O Hf Hf O O O Hf O O O O Hf O Hf O O Hf Hf O Hf Hf Hf Hf O O O O O Hf O Hf O O O O O Hf O O O Hf Al O O O O Al O Al O Al", "tags": "1010111100011110001000011011000000011001111000111010100111000110000100011122122211121221221112212221211211121222212111221211212111222211212111221111111111", "positions_angstrom": [[10.369, 7.885, 12.521], [3.743, 7.962, 6.529], [7.023, 3.046, 15.005], [6.683, 7.696, 8.424], [10.034, 5.13, 13.439], [1.303, 7.799, 9.864], [6.102, 8.269, 11.641], [2.706, 5.607, 9.571], [7.82, 4.75, 7.582], [2.595, 2.684, 7.858], [5.491, 1.182, 6.695], [3.154, 0.45, 13.399], [5.812, 4.315, 13.007], [5.6, 1.346, 13.521], [5.939, 9.55, 10.637], [7.615, 5.301, 9.101], [2.109, 6.927, 8.839], [10.08, 1.79, 8.695], [6.197, 6.87, 10.814], [6.416, 6.373, 9.309], [4.412, 10.348, 8.658], [3.906, 3.559, 8.178], [4.159, 0.345, 7.121], [7.463, 8.432, 12.465], [4.977, 7.995, 12.786], [9.396, 4.462, 7.419], [3.487, 2.861, 12.707], [4.464, 1.07, 11.093], [6.806, 7.455, 6.812], [1.114, 6.364, 7.707], [6.284, 1.548, 9.192], [2.072, 2.208, 9.295], [2.573, 7.153, 5.677], [4.028, 4.717, 9.299], [5.128, 5.672, 8.646], [0.772, 1.622, 11.397], [0.03, 8.782, 9.706], [6.64, 1.864, 7.626], [7.368, 5.939, 6.557], [2.972, 0.693, 16.267], [3.139, 10.256, 14.864], [1.45, 7.724, 12.751], [8.132, 9.218, 13.71], [9.496, 8.738, 6.884], [3.752, 9.564, 6.229], [1.523, 3.654, 7.185], [4.274, 1.377, 12.666], [0.756, 1.358, 9.804], [4.538, 4.198, 10.741], [0.493, 5.216, 5.489], [9.787, 6.364, 12.439], [6.892, 3.44, 7.349], [8.612, 9.713, 18.052], [9.544, 8.254, 8.445], [1.056, 6.641, 6.114], [9.863, 8.656, 11.166], [0.704, 10.244, 9.534], [3.334, 5.446, 12.833], [3.296, 7.754, 8.093], [2.926, 1.389, 6.968], [8.011, 1.134, 7.229], [8.139, 0.299, 13.453], [4.3, 4.291, 12.337], [10.473, 7.84, 5.932], [5.292, 7.533, 6.197], [9.605, 1.288, 7.201], [10.063, 10.273, 6.819], [5.325, 0.376, 9.901], [0.107, 3.94, 6.481], [7.954, 8.522, 6.342], [10.096, 2.412, 6.092], [6.928, 4.481, 14.192], [4.484, 9.41, 15.119], [8.035, 7.236, 17.506], [1.743, 4.096, 20.694], [8.463, 0.594, 22.076], [6.962, 9.554, 16.942], [4.461, 7.6, 20.5], [3.216, 0.597, 22.085], [5.877, 2.346, 20.975], [8.514, 4.772, 13.945], [4.963, 7.55, 14.709], [1.601, 2.357, 16.48], [9.714, 4.099, 20.49], [0.386, 2.302, 18.923], [9.713, 0.597, 20.494], [4.512, 2.35, 22.452], [7.214, 8.774, 15.04], [4.462, 0.6, 20.498], [0.63, 5.847, 20.976], [0.312, 4.039, 16.76], [6.36, 5.797, 15.04], [5.662, 9.289, 18.821], [9.711, 7.598, 20.49], [1.742, 7.598, 20.695], [7.634, 0.821, 16.001], [9.76, 2.349, 22.45], [7.32, 9.348, 22.499], [7.32, 5.842, 22.504], [9.712, 7.754, 18.388], [5.877, 9.347, 20.977], [3.042, 2.274, 18.3], [5.616, 0.663, 17.073], [2.07, 2.347, 22.511], [1.565, 5.71, 16.601], [1.435, 9.557, 16.978], [8.502, 2.039, 18.31], [2.071, 9.347, 22.51], [0.401, 9.421, 18.89], [3.215, 7.597, 22.087], [6.992, 0.596, 20.684], [4.462, 4.104, 20.5], [1.742, 0.597, 20.697], [0.332, 0.722, 17.01], [0.629, 2.346, 20.979], [5.583, 2.388, 18.874], [6.679, 5.818, 17.114], [5.576, 5.907, 18.843], [9.761, 9.343, 22.45], [8.466, 7.593, 22.076], [9.687, 3.856, 18.412], [7.319, 2.344, 22.499], [4.198, 0.637, 18.384], [4.301, 7.654, 18.442], [0.628, 9.346, 20.978], [4.057, 4.059, 18.28], [6.992, 4.097, 20.685], [5.474, 7.599, 16.788], [7.984, 4.346, 17.451], [1.838, 9.335, 15.061], [6.989, 7.594, 20.692], [3.215, 4.096, 22.086], [9.761, 5.844, 22.447], [8.465, 4.094, 22.075], [2.798, 4.09, 16.576], [5.49, 4.053, 16.953], [4.512, 5.847, 22.462], [3.103, 9.306, 18.149], [2.069, 5.847, 22.506], [6.886, 2.416, 17.173], [0.737, 5.672, 14.554], [3.016, 6.076, 18.111], [4.514, 9.349, 22.456], [5.875, 5.844, 20.983], [9.733, 0.674, 18.543], [0.246, 3.917, 12.714], [9.646, 8.636, 13.785], [3.126, 6.752, 15.166], [0.08, 5.818, 18.731], [1.204, 2.496, 12.85], [0.643, 7.651, 16.93], [7.116, 1.332, 14.366], [1.348, 2.221, 14.576], [2.177, 6.454, 13.657]]}, "structure_after_r2SCAN": {"cell_angstrom": [10.5, 10.5, 28.0], "elements": "Si Si O O Si O Si O Si Si O O O O O O Si O O Si O O Si O O O O O Si O O O O Si O O Si Si O O Si O Si Si O O Si Si O O O O O O Si O O O O O O O Si O O Si O Si Si O O Si O O O Hf Hf O Hf Hf O Hf Hf O O O O O O Hf O O O O O O O O O Hf Hf O O O Hf Hf O O O Hf O O O O Hf O Hf O O Hf Hf O Hf Hf Hf Hf O O O O O Hf O Hf O O O O O Hf O O O Hf Al O O O O Al O Al O Al", "tags": "1010111100011110001000011011000000011001111000111010100111000110000100011122122211121221221112212221211211121222212111221211212111222211212111221111111111", "positions_angstrom": [[10.19, 8.017, 12.448], [3.743, 7.962, 6.529], [6.848, 3.17, 14.883], [6.683, 7.696, 8.424], [9.826, 5.228, 13.21], [1.273, 7.786, 9.866], [5.997, 8.302, 11.563], [2.709, 5.612, 9.577], [7.82, 4.75, 7.582], [2.595, 2.684, 7.858], [5.491, 1.182, 6.695], [2.906, 0.544, 13.258], [5.606, 4.373, 12.947], [5.343, 1.464, 13.48], [5.914, 9.609, 10.611], [7.615, 5.301, 9.101], [2.109, 6.927, 8.839], [10.08, 1.79, 8.695], [6.124, 6.876, 10.799], [6.416, 6.373, 9.309], [4.412, 10.348, 8.658], [3.906, 3.559, 8.178], [4.159, 0.345, 7.121], [7.34, 8.435, 12.415], [4.798, 8.092, 12.641], [9.396, 4.462, 7.419], [3.248, 2.936, 12.603], [4.368, 1.121, 11.027], [6.806, 7.455, 6.812], [1.114, 6.364, 7.707], [6.284, 1.548, 9.192], [2.072, 2.208, 9.295], [2.573, 7.153, 5.677], [4.028, 4.717, 9.299], [5.128, 5.672, 8.646], [0.671, 1.644, 11.344], [0.04, 8.814, 9.672], [6.64, 1.864, 7.626], [7.368, 5.939, 6.557], [2.617, 0.811, 16.104], [2.84, 10.358, 14.718], [1.266, 7.825, 12.667], [7.929, 9.3, 13.635], [9.496, 8.738, 6.884], [3.752, 9.564, 6.229], [1.523, 3.654, 7.185], [4.058, 1.453, 12.566], [0.754, 1.351, 9.768], [4.494, 4.162, 10.723], [0.493, 5.216, 5.489], [9.585, 6.507, 12.276], [6.892, 3.44, 7.349], [8.205, 9.842, 17.887], [9.544, 8.254, 8.445], [1.056, 6.641, 6.114], [9.784, 8.823, 11.094], [0.774, 10.244, 9.473], [3.164, 5.527, 12.718], [3.296, 7.754, 8.093], [2.926, 1.389, 6.968], [8.011, 1.134, 7.229], [7.908, 0.378, 13.348], [4.118, 4.344, 12.272], [10.473, 7.84, 5.932], [5.292, 7.533, 6.197], [9.605, 1.288, 7.201], [10.063, 10.273, 6.819], [5.291, 0.419, 9.885], [0.107, 3.94, 6.481], [7.954, 8.522, 6.342], [10.096, 2.412, 6.092], [6.75, 4.6, 14.064], [4.183, 9.51, 14.984], [7.614, 7.374, 17.374], [1.273, 4.244, 20.479], [7.992, 0.742, 21.861], [6.568, 9.678, 16.777], [3.991, 7.748, 20.286], [2.746, 0.745, 21.871], [5.406, 2.494, 20.76], [8.316, 4.856, 13.731], [4.681, 7.66, 14.547], [1.216, 2.496, 16.332], [9.243, 4.247, 20.275], [-0.027, 2.434, 18.698], [9.242, 0.745, 20.279], [4.042, 2.498, 22.237], [6.947, 8.885, 14.923], [3.991, 0.748, 20.283], [0.159, 5.995, 20.761], [-0.082, 4.184, 16.561], [6.178, 5.93, 14.883], [5.219, 9.432, 18.616], [9.24, 7.746, 20.276], [1.272, 7.746, 20.481], [7.289, 0.926, 15.879], [9.29, 2.497, 22.235], [6.85, 9.496, 22.285], [6.849, 5.99, 22.29], [9.306, 7.893, 18.186], [5.406, 9.495, 20.763], [2.632, 2.416, 18.092], [5.232, 0.814, 16.884], [1.599, 2.495, 22.296], [1.179, 5.842, 16.403], [1.016, 9.674, 16.752], [8.098, 2.177, 18.127], [1.6, 9.495, 22.295], [-0.015, 9.572, 18.679], [2.744, 7.745, 21.873], [6.521, 0.744, 20.469], [3.992, 4.252, 20.285], [1.271, 0.745, 20.483], [-0.076, 0.844, 16.788], [0.159, 2.494, 20.764], [5.148, 2.552, 18.662], [6.292, 5.944, 16.955], [5.129, 6.022, 18.645], [9.291, 9.491, 22.235], [7.995, 7.741, 21.862], [9.284, 4.002, 18.205], [6.848, 2.492, 22.284], [3.778, 0.768, 18.149], [3.873, 7.786, 18.225], [0.158, 9.494, 20.764], [3.668, 4.201, 18.056], [6.522, 4.245, 20.47], [5.107, 7.708, 16.615], [7.576, 4.48, 17.304], [1.535, 9.441, 14.877], [6.518, 7.742, 20.477], [2.744, 4.244, 21.872], [9.29, 5.992, 22.232], [7.994, 4.242, 21.86], [2.41, 4.228, 16.378], [5.092, 4.191, 16.713], [4.041, 5.995, 22.247], [2.675, 9.421, 17.933], [1.598, 5.995, 22.292], [6.497, 2.544, 16.986], [0.497, 5.756, 14.361], [2.598, 6.214, 17.92], [4.043, 9.497, 22.241], [5.404, 5.992, 20.768], [9.32, 0.807, 18.326], [0.094, 4.045, 12.49], [9.456, 8.738, 13.733], [2.857, 6.858, 15.017], [-0.336, 5.96, 18.554], [1.068, 2.631, 12.705], [0.225, 7.775, 16.717], [6.893, 1.44, 14.233], [1.067, 2.367, 14.428], [1.966, 6.514, 13.503]]}, "run_times": ["melt and quench of 2 cells with the learned potential PET-MAD, 64 runs (154 atoms): 1,910 to 7,190 s each on 4 vCPUs (AMD EPYC, Intel Xeon).", "r²SCAN relaxation, 128 runs (154 atoms): 103 to 840 s each on 16 vCPUs (AMD EPYC, Intel Xeon).", "HSE06 single point, 4 runs (154 atoms): 361 to 595 s each on 16 vCPUs (AMD EPYC)."]}